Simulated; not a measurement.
{"formula": "Ca3LaY2Te6", "space_group": "C2/m", "property": "orbital make-up of the electronic states", "method": {"name": "r²SCAN+rVV10, with Löwdin's projections of the states", "program": "our DFT code", "known_error": "In our tests on 61 crystals, our DFT code and VASP agreed within 0.05 eV on a centre and 1 point on a share nine times in ten, but another choice of orbitals often changes a share by 10 to 60% of itself, and typically moves a centre by 0.1 eV, or by 0.3 for an early metal's d and 0.7 for a metal's p."}, "notes": ["Our DFT code projects the states on free atoms' orbitals, made orthogonal by Löwdin's method, and our own script averages over energy, so counts and shares are approximate.", "A shell's centre is the mean energy of the middle 80% of its filled states, over all its element's atoms, and its marks are the means around their 10% and 90% points. Its count includes its share of the bonds, so a formally empty shell has one too.", "Energies are from the Fermi level, and states are counted down to −12 eV, or −17 for La 5d, Y 4d, Te 5s and Te 5p. A shell may have gaps between its marks, so its centre is a mean and needn't be a level. Weight in a distant band can pull a mark far out, and the centre too.", "Densities of states are of both spins, and are converged to about 5%, except beside narrow peaks and in dips. Those at the Fermi level are averaged over about 0.1 eV, so beside a steep edge they take in its tail.", "The rest of the states lies in shells that aren't named, such as most elements' outer s, or in no orbital, as between the atoms. Most metals' empty p shells aren't projected on, so their neighbours' counts and shares take in part of that weight.", "The empty d shell of Ca is projected on for the shares, and not for the counts.", "The d shells of Ca, La and Y are wide enough to take in part of the neighbours' states, so their weight in the filled states and at the Fermi level can be too high.", "The f shell of La is empty in the free atom, so its count is mixed in from other states, and its weight in the filled states and at the Fermi level depends much on the projection.", "These states are calculated without spin–orbit coupling, which would split Te 5p."], "structure": {"cell": {"a": 7.651, "b": 13.241, "c": 7.766, "beta": 109.32}, "sites": [["Ca", "2a", 0, 0, 0], ["Ca", "4g", 0, 0.3374, 0], ["La", "2d", 0, 0.5, 0.5], ["Y", "4h", 0, 0.1675, 0.5], ["Te", "4i", 0.2396, 0, 0.7492], ["Te", "8j", 0.2441, 0.1717, 0.2482]], "relaxed_in": "r²SCAN+rVV10", "starting_structure": "a calculated one from the Alexandria database"}, "values": {"filled_shells": {"La 5d": {"electrons_per_atom": 2.3, "centre_eV": null, "lower_mark_eV": null, "upper_mark_eV": -0.2}, "La 4f": {"electrons_per_atom": 0.2, "centre_eV": -2.58, "lower_mark_eV": -4.4, "upper_mark_eV": -0.1}, "Y 4d": {"electrons_per_atom": 2.2, "centre_eV": null, "lower_mark_eV": null, "upper_mark_eV": -0.2}, "Te 5s": {"electrons_per_atom": 1.7, "centre_eV": -12.52, "lower_mark_eV": -12.8, "upper_mark_eV": -12.2}, "Te 5p": {"electrons_per_atom": 4.9, "centre_eV": -4.16, "lower_mark_eV": -5.3, "upper_mark_eV": -3.2}}, "states_at_the_fermi_level_per_eV_per_atom": 0.44, "mean_states_per_eV_per_atom_in_ranges_from_the_fermi_level": {"−1.5 to 0 eV": 0.17, "−0.3 to 0 eV": 0.39, "0 to 0.3 eV": 0.49, "0 to 1.5 eV": 1.17}, "shares_at_the_fermi_level_percent": {"Y 4d": 43, "La 5d": 22, "Ca 3d": 17, "Te 5p": 7, "La 4f": 3, "the rest": 7}, "states_at_the_fermi_level_per_eV_per_atom_of_its_element": {"Ca 3d": 0.29, "La 5d": 1.14, "La 4f": 0.18, "Y 4d": 1.13, "Te 5s": 0.004, "Te 5p": 0.065}}, "ground_state": {"method": "r²SCAN+rVV10", "program": "our DFT code", "energy_above_hull_meV_per_atom": 37, "magnetic_order": "none"}, "notes_on_the_results": {"notes": ["Part of La 5d lies far down, among the s bands, which pull its lower mark down to −9.4 eV, and can pull its centre too, which comes out at −3.34 eV, so neither is given as a value.", "Part of Y 4d lies far down, among the s bands, which pull its lower mark down to −9.2 eV, and can pull its centre too, which comes out at −3.31 eV, so neither is given as a value.", "Within 1.5 eV of the Fermi level the density of states, per eV and atom and averaged over about 0.1 eV, is highest (2.61) at +1.25 eV. Unaveraged, it is under 0.002, as in a gap or a very light band, from about −2.37 to −1.17 eV."]}, "run_times": {"this_property": ["Our DFT code, r²SCAN+rVV10 single point with density of states, 2 runs (12 atoms, 180 k-points, 1,089-point k-mesh for the density of states): 73 to 77 s each on 16 vCPUs (AMD EPYC).", "Of these, the runs added for the analysis of the shells (methods run: r²SCAN+rVV10) used 19 vCPU-minutes.", "Of these, the runs added for the analysis of the Fermi level (methods run: r²SCAN+rVV10) used 21 vCPU-minutes.", "A calculation may also rest on runs that weren't added for it."]}}